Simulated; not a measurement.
{"formula": "La6IrPt3", "space_group": "P2_1/c", "property": "Mössbauer parameters", "of": {"nucleus": "193Ir"}, "method": {"name": "r²SCAN", "program": "dft", "known_error": "These runs use's own PAW data, which differ from the ground state's."}, "notes": ["Spin–orbit coupling is left out, which can move the gradients at and beside Ir and Pt. In our tests it moved some heavy elements' by next to nothing, and Bi's in Bi₂Se₃ by over half."], "structure": {"cell": {"a": 7.162, "b": 7.742, "c": 12.848, "beta": 122.31}, "sites": [["La", "4e", 0.0828, 0.066, 0.2448], ["La", "4e", 0.2632, 0.6843, 0.0872], ["La", "4e", 0.3887, 0.1773, 0.0725], ["Ir", "2a", 0, 0, 0], ["Pt", "2d", 0.5, 0, 0.5], ["Pt", "4e", 0.3074, 0.1032, 0.7633]], "relaxed_in": "r²SCAN", "starting_structure": "a calculated one from the Alexandria database"}, "values": {"sites": {"Ir": {"isomer_shift_mm_per_s": 3.88, "quadrupole_splitting_mm_per_s": 2.36, "Vzz_1e21_V_per_m2": 15.2, "asymmetry": 0.15, "Vzz_axis": "at 13° to its shortest bond (to La)"}}}, "ground_state": {"method": "r²SCAN", "program": "dft", "energy_above_hull_meV_per_atom": 31, "magnetic_order": "none"}, "notes_on_the_results": {"notes": ["The parameters are for atoms at rest. Velocities are for the γ ray of 73 keV. The splitting has the sign of eQVzz, for the ground level's tabulated quadrupole moment Q of +751 mb (Stone, IAEA, INDC(NDS)-0833, 2021).", "By Löwdin's projections in the DFT code, Ir's d orbitals hold 8.10 electrons, and dxy + dx²−y² − (dxz + dyz)/2 − dz² is +0.01, with z along the axis of Vzz. These counts move charge from anions to cations, so they compare only between sites with like neighbours, and to about 0.03 electron. A positive imbalance makes Vzz more positive, but uneven p orbitals, which aren't counted, often outweigh it.", "The isomer shift is against Ir metal, from the density at the nucleus by a straight line that is fitted to the measured shifts of 7 sites. So few sites make the known error itself unsure, and five of them are complex ions, which we calculated in salts of our own choice."]}, "run_times": {"this_property": ["r²SCAN single point with electric field gradients (20 atoms, 336 k-points): 2.4 min on 16 vCPUs (Intel Xeon).", "r²SCAN single point with electric field gradients on a coarser k-mesh as a check (20 atoms, 168 k-points): 4.9 min on 4 vCPUs (Intel Xeon).", "r²SCAN single point (20 atoms, 168 k-points): 1.8 min on 16 vCPUs (Intel Xeon).", "Together these used 85 vCPU-minutes."]}}